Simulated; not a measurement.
{"formula": "GaAlSb2", "space_group": "P-4m2", "property": "phonon-limited carrier mobility", "of": {"carriers": "holes"}, "method": {"name": "Iterated Boltzmann equation with all phonons and electron–phonon matrix elements in PBEsol at the structure given, dipoles and quadrupoles included, on bands that our own script fitted to HSE06's, with spin–orbit coupling in the bands but not in the permittivities", "program": "ABINIT 10.8.3, and our DFT code for HSE06's bands", "known_error": "It leaves out defects, dopants and two-phonon scattering, and in our tests on ten mobilities it gave 0.7 to 3.2 times the measured value, and typically 1.7 times."}, "notes": ["The mobility is the ordered model's. Order can split the bands' edges, and scattering by disorder is left out, so the disordered alloy's may be several times lower.", "Values without an axis are means over directions.", "The acoustic phonons' share is that of the resistivity's mean over directions, on the coarser mesh of wavevectors.", "The remaining notes are on the crystal's structure and ground state.", "Without spin–orbit coupling, a narrow gap in r²SCAN+rVV10 of a compound of Sb, Te, Hg or Tl can be too wide as well as too narrow.", "With spin–orbit coupling a gap in r²SCAN+rVV10 is usually too narrow, so it needn't be nearer the real one than the gap without."], "values": {"drift_mobility_300K_cm2_per_V_s": 670, "drift_mobility_by_axis_300K_cm2_per_V_s": {"a": 660, "c": 680}, "weighted_mobility_300K_cm2_per_V_s": 210, "diffusion_coefficient_300K_cm2_per_s": 17, "momentum_relaxation_time_300K_fs": 130, "acoustic_branches_share_of_resistance_to_nearest_5_percent": 25, "conductivity_mass_300K_in_electron_masses": 0.35, "density_of_states_mass_of_all_valleys_300K_in_electron_masses": 0.47, "effective_density_of_states_300K_1e19_per_cm3": 0.81, "modelled_seebeck_coefficient_at_1e18_per_cm3_300K_microvolt_per_K": 370, "modelled_highest_power_factor_300K_microwatt_per_cm_K2": 33, "electronic_permittivity": 12.1, "static_permittivity": 13.4, "highest_phonon_energy_meV": 41}, "structure": {"cell": {"a": 4.338, "c": 6.129}, "sites": [["Ga", "1a", 0, 0, 0], ["Al", "1c", 0.5, 0.5, 0.5], ["Sb", "2g", 0, 0.5, 0.2487]], "relaxed_in": "r²SCAN+rVV10", "starting_structure": "an ordered model of a disordered alloy, made by putting other elements into a structure from the Materials Project or the Crystallography Open Database and relaxing it with the learned potential PET-OMat"}, "ground_state": {"method": "r²SCAN+rVV10", "program": "our DFT code", "energy_above_hull_meV_per_atom": 4, "magnetic_order": "none"}, "notes_on_the_results": {"notes": ["The holes lie in one valley at Γ. The band nearest the gap holds 94% of the holes, and the next bands hold the rest.", "The permittivities are PBEsol's, with its gap widened by 0.68 eV, as much as HSE06 widens it between PBEsol's edges. 1/ε∞ − 1/ε₀, together with the polar phonons' energy, sets how strongly those of long wavelength scatter. At shorter wavelengths the scattering keeps more of PBEsol's own screening.", "The Seebeck coefficient and the power factor are from a model with these carriers alone, in which the conductivity is a power of the energy, fitted to the Boltzmann equation's solution. The power factor is the highest within the doping that the model covers, at about 10¹⁹ per cm³. The model leaves out scattering by dopants, screening by their carriers, and phonon drag. In our tests on 19 samples of seven crystals, within the doping that it covers, the model gave 0.3 to 1.4 times the measured Seebeck coefficients, and typically 0.8 times. It gave 1.2 to 6 times four measured power factors. With a third as many wavevectors the power factor is 16% higher. On that mesh the mobility changes the other way, so the difference comes from the model's fitted exponent or the density-of-states mass.", "With PBEsol's own bands (conductivity mass 0.39 mₑ) and electronic permittivity (14.7), the mobility would be about 1.2 times as high. With a third as many wavevectors for the carriers, the mobility is 7% lower."]}, "run_times": {"this_property": ["ABINIT, PBEsol search for band valleys with its ground state (4 atoms, bands with spin–orbit coupling): 5.9 min on 32 vCPUs (AMD EPYC).", "ABINIT, PBEsol DFPT electron–phonon coupling with its ground state and iterative Boltzmann mobilities (4 atoms, 48-point q-mesh, k-meshes up to 60×60×46 near the band edge, bands with spin–orbit coupling): 77 min on 60 vCPUs (AMD EPYC)."]}}